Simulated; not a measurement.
{"formula": "Y2NiGa", "space_group": "P2_1/m", "property": "electric field gradients and quadrupole couplings", "method": {"name": "r²SCAN", "program": "our DFT code", "known_error": "In our tests on 74 crystals, 83 quadrupole couplings of various elements lay typically 10% from the measured ones, and within 25% four times in five, though small ones can be far off."}, "notes": ["The gradients are for atoms at rest. Vzz is the tensor's principal value of largest size. A coupling is the size of eQVzz/h, for the isotope's tabulated quadrupole moment Q (Stone, IAEA, INDC(NDS)-0833, 2021). A site's number counts its element's sites in the structure's order.", "The gradient at Ni is less sure than the known error says. In our repeats of gradients over 0.3 × 10²¹ V/m² that passed our other checks, our DFT code's and VASP's sizes differed by over a quarter at 17 of 48 sites of Ni and 12 of 44 of Ir, against 4% of all others."], "caution": "Some of these results are doubtful; see the notes after them.", "values": {"sites": {"Y1": {"Vzz_1e21_V_per_m2": 3.66, "asymmetry": 0.82}, "Y2": {"Vzz_1e21_V_per_m2": 4.34, "asymmetry": 0.33}, "Ni": {"Vzz_1e21_V_per_m2": 5.53, "asymmetry": 0.49, "isotope": "61Ni", "quadrupole_coupling_size_MHz": 21.7, "highest_NQR_line_MHz": 11.3}, "Ga": {"Vzz_1e21_V_per_m2": 6.1, "asymmetry": 0.2, "Vzz_axis": "at 80° to its shortest bond (to Ni)", "isotope": "69Ga", "quadrupole_coupling_size_MHz": 25.2, "highest_NQR_line_MHz": 12.7}}}, "structure": {"cell": {"a": 5.893, "b": 4.313, "c": 7.424, "beta": 112.05}, "sites": [["Y", "2e", 0.1759, 0.25, 0.4146], ["Y", "2e", 0.7252, 0.25, 0.9321], ["Ni", "2e", 0.174, 0.25, 0.7882], ["Ga", "2e", 0.6231, 0.25, 0.2897]], "relaxed_in": "r²SCAN", "starting_structure": "a calculated one from the Alexandria database"}, "ground_state": {"method": "r²SCAN", "program": "our DFT code", "energy_above_hull_meV_per_atom": 43, "magnetic_order": "none"}, "notes_on_the_results": {"notes": ["By Löwdin's projections, Ga's p orbital along the axis of Vzz holds 0.86 electrons, and the two across it 0.94 each on average. These counts move charge from anions to cations, so they compare only between sites with like neighbours, and to about 0.03 electron. In our tests an imbalance of under 0.2 electron followed the gradient poorly.", "At Y1, Y2 and Ni, a coarser mesh of k-points may change the gradient by up to a quarter, or by 0.04 × 10²¹ V/m² where it is small.", "Where the asymmetry is near 1, Vzz's sign and axis say little."]}, "run_times": {"this_property": ["Our DFT code, r²SCAN single point with electric field gradients, 2 runs (8 atoms): 28 s (1,080 k-points) and 34 s (2,288 k-points) on 16 vCPUs (AMD EPYC).", "Our DFT code, r²SCAN single point (8 atoms, 490 k-points): 12 s on 16 vCPUs (AMD EPYC).", "Together these used 20 vCPU-minutes."]}}